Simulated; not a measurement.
{"material": "amorphous Ga₀.₈Zr₀.₂O₁.₆ on GaN", "family": "amorphous insulators on GaN and silicon carbide", "design": {"channel": "GaN", "host": "Ga", "guest": "Zr", "share": 0.2, "nitrogen": 0}, "what": "one cell of amorphous Ga₀.₈Zr₀.₂O₁.₆", "formula": "Ga36Zr9O72", "method": "Quenched from the melt with the learned potential PET-MAD, which also gave the vibrations, and relaxed with its cell in r²SCAN (our DFT code). The gap with vibrations is from one snapshot, so its difference from the gap at rest is noisy. A gap is at Γ. It passes over one filled level for every 20 anions, and up to as many empty ones that are spread over fewer than ten atoms. The optical permittivity is from r²SCAN in VASP.", "check_against_measurements": {"summary": "Barriers for holes were compared with 18 photoemission values from three groups, mostly of simple oxides on GaN. A change of insulator within one group's values was 0.63 eV off, against 1.03 eV for predicting no change, but among the metal oxides alone it was hardly better than predicting no change. Barriers for electrons failed the same check (1.6 eV off, no better than no change), and oxynitrides, the interface's own dipole and the other properties are unchecked.", "properties": {"barrier for holes": {"bar": "missed, with an error in a change of 0.63 eV, where 0.5 was allowed and predicting no change gives 1.03", "least_change_taken_as_resolved": "0.65 eV"}}, "failed": {"barrier for electrons": "an error in a change of 1.63 eV, against a bar of 0.50 and 1.60 for predicting no change"}}, "known_limit": "Against 12 measured cases on GaN and SiC, ten of this method's conduction edges were within about 0.8 eV, as often high as low. MgO's was about 3 eV too low, and that of an oxide of Al and Ti 1.5 eV too high. So a change in the barrier for electrons between insulators was no better than predicting none.", "caveats": ["By our own rule, a cell is partly crystallised if its cations' strongest Bragg peak is over half a perfect crystal's. Glassy ones have 0.15 to 0.4 of it, and some lie between.", "The hybrid's gaps of these glasses can miss those of real films by about 2 eV either way. Silica's is 9.9 eV against a measured 8.9 (Afanas'ev and Stesmans, 2000), and MgO's barriers on GaN are 2.3 eV for holes and 0.1 for electrons, against a measured 1.2 and 2.8 (Supardan and colleagues, 2019)."], "quench_ps": 15.0, "partly_crystallised": false, "density_g_cm3": 5.117, "optical_permittivity_zz": 3.672, "gap_ev": {"r2scan": 3.136, "hse06": 4.263, "dielectric_dependent_pbe0": 5.226, "dielectric_dependent_pbe0_with_vibrations": 4.924}, "cations": {"Ga": {"anions_around": 4.472, "median_bond_angstrom": 1.883}, "Zr": {"anions_around": 6.556, "median_bond_angstrom": 2.135}}, "largest_force_left_ev_angstrom": 0.035, "structure_from_learned_potential": {"lattice_angstrom": [[11.344, 0.0, 0.0], [0.0, 11.344, 0.0], [0.0, 0.0, 11.344]], "sites_fractional": [["O", 0.2532, 0.3976, 0.2197], ["Ga", 0.6665, 0.8823, 0.6185], ["O", 0.002, 0.7171, 0.5032], ["O", 0.8537, 0.5502, 0.4513], ["Ga", 0.9796, 0.1171, 0.358], ["O", 0.991, 0.9283, 0.7012], ["Zr", 0.8754, 0.368, 0.4703], ["Zr", 0.0067, 0.671, 0.1021], ["Ga", 0.1192, 0.3324, 0.2899], ["O", 0.7134, 0.5823, 0.8769], ["O", 0.2832, 0.5324, 0.6726], ["Ga", 0.7423, 0.9669, 0.3032], ["O", 0.9344, 0.1901, 0.7747], ["Ga", 0.7178, 0.4612, 0.7608], ["O", 0.2013, 0.7708, 0.6286], ["O", 0.7359, 0.9902, 0.1414], ["Ga", 0.488, 0.4897, 0.9312], ["Ga", 0.835, 0.6933, 0.9063], ["O", 0.008, 0.8496, 0.1442], ["Zr", 0.7234, 0.6374, 0.3197], ["O", 0.8953, 0.5685, 0.008], ["O", 0.1241, 0.902, 0.3883], ["O", 0.7889, 0.7958, 0.0265], ["O", 0.6752, 0.8022, 0.7554], ["O", 0.8862, 0.2485, 0.3242], ["Ga", 0.2152, 0.5011, 0.816], ["O", 0.324, 0.4521, 0.9353], ["O", 0.1616, 0.1577, 0.733], ["Ga", 0.7617, 0.4654, 0.9981], ["O", 0.2612, 0.3058, 0.5403], ["O", 0.8438, 0.1684, 0.0396], ["Ga", 0.5284, 0.1367, 0.2807], ["O", 0.8247, 0.9971, 0.8847], ["O", 0.1279, 0.1967, 0.3724], ["O", 0.3586, 0.8152, 0.4255], ["O", 0.8891, 0.9733, 0.3644], ["O", 0.5663, 0.6734, 0.4285], ["Ga", 0.66, 0.127, 0.5477], ["Ga", 0.4599, 0.7322, 0.3248], ["O", 0.5396, 0.2984, 0.2798], ["O", 0.1631, 0.9257, 0.8346], ["Zr", 0.0754, 0.7822, 0.785], ["Ga", 0.1361, 0.1865, 0.5473], ["Ga", 0.5479, 0.2558, 0.7926], ["O", 0.9159, 0.6888, 0.7551], ["Ga", 0.5203, 0.0479, 0.9761], ["Ga", 0.2067, 0.3986, 0.0523], ["Zr", 0.1857, 0.7526, 0.4543], ["O", 0.6827, 0.5554, 0.6251], ["O", 0.3748, 0.639, 0.213], ["O", 0.4711, 0.4503, 0.5144], ["O", 0.1483, 0.5521, 0.0915], ["Ga", 0.4005, 0.9688, 0.4794], ["O", 0.6547, 0.0826, 0.3699], ["O", 0.4771, 0.6718, 0.6872], ["Ga", 0.3704, 0.9695, 0.1781], ["Ga", 0.9912, 0.6049, 0.3671], ["O", 0.2941, 0.0671, 0.5539], ["O", 0.0112, 0.0792, 0.5198], ["O", 0.3117, 0.8496, 0.0584], ["O", 0.5984, 0.1762, 0.9267], ["Ga", 0.3059, 0.46, 0.5308], ["Ga", 0.9832, 0.3411, 0.7312], ["O", 0.3665, 0.0593, 0.9123], ["Ga", 0.656, 0.8454, 0.1092], ["Ga", 0.0438, 0.059, 0.7966], ["O", 0.4103, 0.0316, 0.3296], ["O", 0.2183, 0.0318, 0.1651], ["O", 0.8659, 0.4459, 0.6681], ["O", 0.0278, 0.4442, 0.3625], ["Zr", 0.9263, 0.9217, 0.535], ["O", 0.9974, 0.7667, 0.9432], ["Zr", 0.8395, 0.6395, 0.6071], ["O", 0.2067, 0.6646, 0.8381], ["Ga", 0.2365, 0.5601, 0.2493], ["Ga", 0.6252, 0.4229, 0.1986], ["O", 0.4823, 0.6558, 0.9493], ["O", 0.0912, 0.4058, 0.8307], ["O", 0.0421, 0.0598, 0.9645], ["O", 0.2588, 0.5733, 0.4237], ["O", 0.664, 0.1792, 0.7115], ["Ga", 0.5375, 0.5895, 0.5666], ["O", 0.8914, 0.6438, 0.2435], ["Ga", 0.1182, 0.1432, 0.0816], ["Ga", 0.3761, 0.2009, 0.5886], ["O", 0.0003, 0.074, 0.194], ["Ga", 0.5401, 0.7714, 0.8344], ["O", 0.1203, 0.6756, 0.2838], ["Ga", 0.4158, 0.7261, 0.0788], ["O", 0.4916, 0.8299, 0.1921], ["O", 0.5895, 0.4237, 0.0362], ["O", 0.2228, 0.2425, 0.9933], ["O", 0.3909, 0.8317, 0.8011], ["Ga", 0.3015, 0.9107, 0.9074], ["O", 0.0533, 0.2963, 0.138], ["O", 0.0148, 0.3091, 0.5698], ["Ga", 0.099, 0.9416, 0.2355], ["O", 0.3936, 0.238, 0.7481], ["O", 0.7257, 0.2816, 0.5074], ["O", 0.7727, 0.0065, 0.5845], ["O", 0.6984, 0.8125, 0.2765], ["Zr", 0.7826, 0.1652, 0.8679], ["O", 0.7852, 0.3946, 0.1457], ["O", 0.5415, 0.9688, 0.563], ["Ga", 0.3213, 0.7013, 0.7165], ["O", 0.4861, 0.0766, 0.1308], ["O", 0.6277, 0.5972, 0.1863], ["Ga", 0.582, 0.3469, 0.4381], ["O", 0.5548, 0.419, 0.7937], ["O", 0.5589, 0.8874, 0.9732], ["O", 0.7838, 0.3562, 0.8743], ["Ga", 0.275, 0.1831, 0.8479], ["O", 0.5134, 0.2087, 0.5084], ["Zr", 0.8929, 0.9711, 0.0429], ["Ga", 0.8851, 0.2687, 0.1576], ["O", 0.7772, 0.787, 0.5301], ["O", 0.6774, 0.4569, 0.3587]]}, "structure_after_r2scan": {"lattice_angstrom": [[11.558, 0.155, -0.029], [0.155, 11.193, -0.279], [-0.029, -0.279, 11.254]], "sites_fractional": [["O", 0.2409, 0.3953, 0.2152], ["Ga", 0.6482, 0.8689, 0.5739], ["O", 0.0173, 0.7564, 0.4834], ["O", 0.8638, 0.568, 0.4866], ["Ga", 0.9805, 0.1125, 0.3632], ["O", 0.9912, 0.9292, 0.7059], ["Zr", 0.8714, 0.378, 0.4851], ["Zr", 0.0003, 0.6657, 0.113], ["Ga", 0.1112, 0.3344, 0.2929], ["O", 0.7306, 0.6027, 0.8289], ["O", 0.2819, 0.5287, 0.6672], ["Ga", 0.7476, 0.9661, 0.3064], ["O", 0.9326, 0.1923, 0.7817], ["Ga", 0.7148, 0.4425, 0.7615], ["O", 0.2051, 0.7679, 0.6229], ["O", 0.7304, 0.9889, 0.145], ["Ga", 0.4874, 0.4916, 0.9373], ["Ga", 0.849, 0.6828, 0.9088], ["O", 0.0077, 0.8473, 0.1362], ["Zr", 0.7381, 0.6494, 0.3572], ["O", 0.8785, 0.5606, 0.0181], ["O", 0.1699, 0.9079, 0.3523], ["O", 0.7934, 0.792, 0.0285], ["O", 0.6598, 0.7837, 0.7102], ["O", 0.8863, 0.2468, 0.3375], ["Ga", 0.2214, 0.5021, 0.8136], ["O", 0.3282, 0.4505, 0.9366], ["O", 0.1601, 0.1557, 0.7332], ["Ga", 0.761, 0.4531, 0.0171], ["O", 0.2626, 0.3069, 0.5328], ["O", 0.8313, 0.1662, 0.0469], ["Ga", 0.5327, 0.1401, 0.2786], ["O", 0.817, 0.99, 0.8853], ["O", 0.1245, 0.1946, 0.3683], ["O", 0.3727, 0.807, 0.415], ["O", 0.8922, 0.97, 0.3662], ["O", 0.5749, 0.7023, 0.4629], ["Ga", 0.6608, 0.1284, 0.5478], ["Ga", 0.4846, 0.716, 0.3151], ["O", 0.5507, 0.3045, 0.2877], ["O", 0.1618, 0.9231, 0.8425], ["Zr", 0.079, 0.7779, 0.7812], ["Ga", 0.1416, 0.1801, 0.541], ["Ga", 0.5433, 0.249, 0.7947], ["O", 0.9237, 0.6983, 0.7369], ["Ga", 0.5228, 0.0444, 0.9711], ["Ga", 0.207, 0.4009, 0.0444], ["Zr", 0.1971, 0.7615, 0.4403], ["O", 0.6686, 0.513, 0.6154], ["O", 0.3664, 0.6432, 0.2045], ["O", 0.4662, 0.4622, 0.4901], ["O", 0.1426, 0.5516, 0.083], ["Ga", 0.3956, 0.9667, 0.464], ["O", 0.6523, 0.083, 0.3703], ["O", 0.4739, 0.6462, 0.7072], ["Ga", 0.3596, 0.9935, 0.1711], ["Ga", 0.9922, 0.6133, 0.3861], ["O", 0.2935, 0.0718, 0.5462], ["O", 0.0253, 0.0619, 0.5171], ["O", 0.3208, 0.8629, 0.0581], ["O", 0.5972, 0.1739, 0.9278], ["Ga", 0.3054, 0.4609, 0.519], ["Ga", 0.9896, 0.3376, 0.7338], ["O", 0.3693, 0.062, 0.9103], ["Ga", 0.6567, 0.8412, 0.1081], ["Ga", 0.0456, 0.0615, 0.7964], ["O", 0.4079, 0.0445, 0.3232], ["O", 0.2105, 0.0486, 0.147], ["O", 0.8626, 0.4359, 0.6803], ["O", 0.0229, 0.4482, 0.3765], ["Zr", 0.9228, 0.9155, 0.5388], ["O", 0.0031, 0.7346, 0.939], ["Zr", 0.79, 0.6465, 0.6471], ["O", 0.2163, 0.6693, 0.8389], ["Ga", 0.2357, 0.5619, 0.2433], ["Ga", 0.6272, 0.4328, 0.2201], ["O", 0.4871, 0.6583, 0.9485], ["O", 0.0965, 0.4132, 0.8301], ["O", 0.0272, 0.0613, 0.9627], ["O", 0.2556, 0.5756, 0.417], ["O", 0.6668, 0.1802, 0.7146], ["Ga", 0.5341, 0.5888, 0.5695], ["O", 0.8885, 0.6399, 0.2594], ["Ga", 0.1048, 0.1528, 0.0741], ["Ga", 0.3781, 0.2048, 0.5821], ["O", 0.9926, 0.0727, 0.1926], ["Ga", 0.5419, 0.766, 0.824], ["O", 0.1124, 0.6709, 0.281], ["Ga", 0.4145, 0.7301, 0.0783], ["O", 0.5086, 0.8192, 0.183], ["O", 0.5972, 0.4536, 0.0512], ["O", 0.2103, 0.2443, 0.9855], ["O", 0.3945, 0.8345, 0.7931], ["Ga", 0.304, 0.9133, 0.9032], ["O", 0.0378, 0.2978, 0.1428], ["O", 0.0164, 0.3009, 0.572], ["Ga", 0.1053, 0.9468, 0.2155], ["O", 0.3922, 0.2359, 0.7472], ["O", 0.731, 0.2778, 0.5149], ["O", 0.7599, 0.9945, 0.5741], ["O", 0.7051, 0.8099, 0.2815], ["Zr", 0.7812, 0.1612, 0.8683], ["O", 0.7798, 0.3912, 0.1633], ["O", 0.5305, 0.9752, 0.5522], ["Ga", 0.3218, 0.6991, 0.7132], ["O", 0.4847, 0.0826, 0.1264], ["O", 0.5989, 0.6013, 0.2482], ["Ga", 0.5947, 0.3534, 0.4506], ["O", 0.5558, 0.4132, 0.8048], ["O", 0.5715, 0.885, 0.9586], ["O", 0.7745, 0.3537, 0.8855], ["Ga", 0.276, 0.1816, 0.8429], ["O", 0.5189, 0.2212, 0.5184], ["Zr", 0.8845, 0.9731, 0.0452], ["Ga", 0.8793, 0.2615, 0.1732], ["O", 0.7798, 0.7741, 0.5134], ["O", 0.7023, 0.4585, 0.379]]}, "run_times": ["r²SCAN and HSE06 on the channel's crystal in our DFT code (4 atoms): 11 s on 16 vCPUs (Intel Xeon).", "melt, quench and vibrations of the glass with PET-MAD, 6 runs (117 atoms): 2,547 to 2,969 s each on 4 vCPUs (AMD EPYC).", "r²SCAN relaxation of the glass in our DFT code, 6 runs (117 atoms): 190 to 483 s each on 16 vCPUs (AMD EPYC, Intel Xeon).", "levels of the glass in our DFT code, once with HSE06 and twice with dielectric-dependent PBE0, 6 runs (117 atoms): 322 to 690 s each on 16 vCPUs (AMD EPYC, Intel Xeon).", "melt and quench of the insulator on the channel with PET-MAD, 10 runs (294 atoms): 1,564 to 2,361 s each on 16 vCPUs (AMD EPYC).", "r²SCAN relaxation of the stack in our DFT code, 10 runs (384 atoms): 300 to 1,093 s each on 16 vCPUs (AMD EPYC, Intel Xeon)."]}